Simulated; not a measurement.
{"formula": "TlPb2LaS4", "space_group": "P2/m", "property": "spin–orbit splittings at the band edges", "method": {"name": "r²SCAN with spin–orbit coupling", "program": "dft", "known_error": "In our tests on 11 semiconductors with no atom heavier than tellurium, r²SCAN's split-off energies were typically 5% under the measured ones (in Carrier and Wei, arXiv:cond-mat/0403409), while its gaps are usually too narrow, and its spin splittings have had only one test against measurement (Sakano et al., arXiv:1205.3005)."}, "notes": ["The bands, and so the gap, were made self-consistent with spin–orbit coupling, with no atom moved.", "The crystal has an inversion, which with time reversal keeps every level twofold, so no band's spins are split.", "Coordinates of k are in the reciprocal axes of the conventional cell.", "The remaining notes are on the crystal's structure and ground state.", "The ground state's two gaps alone don't show whether spin–orbit coupling has inverted the bands.", "Without spin–orbit coupling, the gap in r²SCAN+rVV10 of a compound of Pb, Bi or Po can be far wider than the real one, as it is in PbTe and Bi₂Te₃.", "With spin–orbit coupling a gap in r²SCAN+rVV10 is usually too narrow, unless the bands are inverted, so it needn't be nearer the real one than the gap without."], "caution": "Some of these results are doubtful; see the notes after them.", "values": {"r²SCAN_gap_without_the_coupling_eV": 0.96, "r²SCAN_gap_with_the_coupling_eV": 0.51, "valence_top_at": "Γ", "conduction_bottom_at": "zone-boundary point k = (0.5, 0, 0)", "valence_spin_splitting_meV": 0, "valence_spin_splitting_coefficient_α_eV_Å": 0, "conduction_spin_splitting_meV": 0, "conduction_spin_splitting_coefficient_α_eV_Å": 0}, "structure": {"cell": {"a": 7.292, "b": 4.243, "c": 7.38, "beta": 108.7}, "sites": [["Tl", "1a", 0, 0, 0], ["Pb", "1e", 0.5, 0.5, 0], ["Pb", "1g", 0.5, 0, 0.5], ["La", "1f", 0, 0.5, 0.5], ["S", "2m", 0.245, 0, 0.734], ["S", "2n", 0.2551, 0.5, 0.2715]], "relaxed_in": "r²SCAN+rVV10", "starting_structure": "a calculated one from the Alexandria database"}, "ground_state": {"method": "r²SCAN+rVV10", "program": "dft", "energy_above_hull_meV_per_atom": 58, "magnetic_order": "none"}, "notes_on_the_results": {"notes": ["In so narrow a gap the coupling may have inverted the bands, which this calculation doesn't check.", "Without the coupling, neither edge is a threefold level that lies clear of the other bands, so no split-off energy is given."]}, "run_times": {"this_property": ["r²SCAN single point, 2 runs (8 atoms): 5 s (48 k-points) and 11 s (180 k-points) on 4 vCPUs (Intel Xeon).", "r²SCAN single point with band energies (8 atoms, 120 k-points, bands at 185 k-points): 14 s on 16 vCPUs (Intel Xeon).", "r²SCAN single point with band energies (8 atoms, 120 k-points, bands at 15 k-points): 9 s on 4 vCPUs (Intel Xeon).", "r²SCAN+SOC single point with band energies (8 atoms, 80 k-points, with a search for the band edges over many further k-points): 22 s on 16 vCPUs (Intel Xeon).", "Together these used 11 vCPU-minutes."]}}